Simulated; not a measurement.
{"formula": "MnAl2O4", "space_group": "Fd-3m", "property": "the elastic constants, and the bulk, shear and Young's moduli", "method": {"name": "small strains, starting from the crystal as relaxed in PBEsol", "program": "our DFT code", "run_in": "PBEsol", "as_run": ["Our DFT code strained the relaxed crystal, in PBEsol."], "in_general": "The cell is strained slightly along each independent direction, its atoms are relaxed, and the elastic constants are read from the stresses, in the ground state's own method and magnetic order. The moduli are Hill's means for a dense polycrystal at 0 K. They say how a perfect crystal gives at first, and nothing of when it yields or breaks. Our DFT code, VASP or ABINIT gives the forces and stresses, and our own scripts fit the constants to them. Outside our DFT code they also relax the atoms, and they correct VASP's stress for its cutoff."}, "notes": ["Our DFT code strained the relaxed crystal, in PBEsol."], "values": {"bulk_modulus_in_GPa": 191, "shear_modulus_in_GPa": 76, "Young's_modulus_in_GPa": 200}, "structure": {"origin_choice": 2, "cell": {"a": 8.189}, "sites": [["Mn", "8a", 0.125, 0.125, 0.125], ["Al", "16d", 0.5, 0.5, 0.5], ["O", "32e", 0.2657, 0.2657, 0.2657]], "relaxed_in": "PBEsol", "starting_structure": "a calculated one from the Materials Project"}, "notes_on_the_results": {"notes": ["Elastic constants in GPa (atoms relaxed under strains of about 1%): C₁₁ = 269, C₁₂ = 153, C₄₄ = 90.1.", "A polycrystal, by Hill's mean: bulk modulus 191 GPa, shear modulus 75.6 GPa, Young's modulus 200 GPa, Poisson's ratio 0.33."]}, "run_times": {"this_calculation": ["Our DFT code, PBEsol relaxation in a fixed cell for the elastic constants, 2 runs (14 atoms, 5×5×5 k-mesh, spin-polarised, 3 steps): 8 to 10 s each on 16 vCPUs (AMD EPYC).", "Our DFT code, PBEsol relaxation in a fixed cell for the elastic constants (14 atoms, 5×5×5 k-mesh, spin-polarised, 3 steps): 8 s on 4 vCPUs (AMD EPYC).", "Together these used 5.3 vCPU-minutes."]}}